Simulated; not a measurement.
{"formula": "Sr2CaWO6", "space_group": "C2/m", "property": "orbital make-up of the electronic states", "method": {"name": "r²SCAN, with Löwdin's projections of the states", "program": "our DFT code", "known_error": "In our tests on 61 crystals, our DFT code and VASP agreed within 0.05 eV on a centre and 1 point on a share nine times in ten, but another choice of orbitals often changes a share by 10 to 60% of itself, and typically moves a centre by 0.1 eV, or by 0.3 for an early metal's d and 0.7 for a metal's p."}, "notes": ["Our DFT code projects the states on free atoms' orbitals, made orthogonal by Löwdin's method, and our own script averages over energy, so counts and shares are approximate.", "A shell's centre is the mean energy of the middle 80% of its filled states, over all its element's atoms, and its marks are the means around their 10% and 90% points. Its count includes its share of the bonds, so a formally empty shell has one too.", "What a shell has below the lowest energy that is counted, as in the 2s bands of N, O and F, is left out, so its count can be short.", "Energies are from the valence-band top, and states are counted down to −12 eV. A shell may have gaps between its marks, so its centre is a mean and needn't be a level. Weight in a distant band can pull a mark far out, and the centre too.", "The shares of the highest filled and the lowest empty state are means over any states that are degenerate with them. Those within 0.3 eV can differ, since a flatter band nearby can outweigh that state.", "The rest of the states lies in shells that aren't named, such as most elements' outer s, or in no orbital, as between the atoms. Most metals' empty p shells aren't projected on, so their neighbours' counts and shares take in part of that weight.", "The empty d shells of Sr and Ca are projected on for the shares, and not for the counts.", "The d shells of Sr and Ca are wide enough to take in part of the neighbours' states, so their weight in the filled states can be too high.", "These states are calculated without spin–orbit coupling, which would split W 5d.", "The remaining notes are on the crystal's structure and ground state.", "In a wide-gap oxide of Ti, V, Nb, Ta, Mo or W, the gap in r²SCAN is typically 0 to 15% below the measured edge of absorption, by our tests."], "values": {"filled_shells": {"W 5d": {"electrons_per_atom": 3.0, "centre_eV": -3.87, "lower_mark_eV": -4.2, "upper_mark_eV": -3.5}, "O 2p": {"electrons_per_atom": 5.1, "centre_eV": -1.76, "lower_mark_eV": -4.0, "upper_mark_eV": -0.3}}, "shares_within_0.3_eV_of_the_valence_band_top_percent": {"O 2p": 95, "Sr 4d": 2, "Ca 3d": 1, "the rest": 2}, "shares_within_0.3_eV_of_the_conduction_band_bottom_percent": {"W 5d": 62, "O 2p": 17, "Ca 3d": 9, "Sr 4d": 7, "the rest": 4}, "shares_of_the_highest_filled_state_percent": {"O 2p": 96, "Sr 4d": 2, "the rest": 2}, "shares_of_the_lowest_empty_state_percent": {"W 5d": 65, "Ca 3d": 12, "O 2p": 11, "Sr 4d": 9, "the rest": 4}}, "structure": {"cell": {"a": 9.969, "b": 5.79, "c": 5.857, "beta": 124.79}, "sites": [["Sr", "4i", 0.2473, 0, 0.7343], ["Ca", "2a", 0, 0, 0], ["W", "2d", 0, 0.5, 0.5], ["O", "4i", 0.2752, 0, 0.1858], ["O", "8j", 0.0503, 0.267, 0.3253]], "relaxed_in": "r²SCAN", "starting_structure": "a calculated one from the Alexandria database"}, "ground_state": {"method": "r²SCAN", "program": "our DFT code", "energy_above_hull_meV_per_atom": 10, "magnetic_order": "none"}, "notes_on_the_results": {"notes": ["The remaining notes are on the crystal's structure and ground state.", "The crystal lies 10 meV per atom above another structure of this formula, a measured one (COD 2104688) in space group P2_1/c."]}, "run_times": {"this_property": ["Our DFT code, r²SCAN single point with density of states, 2 runs (10 atoms, 6×6×6 k-mesh, 14×14×14 k-mesh for the density of states): 24 to 30 s each on 16 vCPUs (AMD EPYC).", "Of these, the runs added for the analysis of the shells (methods run: r²SCAN) used 6.4 vCPU-minutes.", "Of these, the runs added for the analysis of the band edges (methods run: r²SCAN) used 8.0 vCPU-minutes.", "A calculation may also rest on runs that weren't added for it."]}}